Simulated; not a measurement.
{"formula": "Mn3(BO3)2", "space_group": "Pnnm", "property": "a calculation that gave no result", "of": {"calculation": "magnetocrystalline anisotropy", "settings": {"functional": "r2SCAN", "self-consistent": false}}, "method": {"name": "magnetocrystalline anisotropy, for the crystal as relaxed in r²SCAN+U (U = 1.7 eV on Mn)", "program": "dft"}, "notes": ["The remaining notes are on the crystal's structure and ground state.", "A non-collinear magnetic order, of which none was calculated, may be lower.", "In our tests on oxides of divalent Mn or Ni, the gap in r²SCAN with a U was mostly too narrow, by up to 1.8 eV.", "r²SCAN+U can choose the wrong magnetic order, or give one to a crystal that really has none."], "caution": "The crystal's structure or ground state is in some doubt; see the notes after the results.", "structure": {"cell": {"a": 4.653, "b": 5.694, "c": 8.73}, "sites": [["Mn", "2a", 0, 0, 0], ["Mn", "4f", 0, 0.5, 0.1885], ["B", "4g", 0.4614, 0.2575, 0], ["O", "4g", 0.253, 0.6817, 0], ["O", "8h", 0.1886, 0.7129, 0.3653]], "relaxed_in": "r²SCAN+U (U = 1.7 eV on Mn)", "starting_structure": "a measured one from the Crystallography Open Database"}, "ground_state": {"method": "r²SCAN+U", "program": "dft", "energy_above_hull_meV_per_atom": 0, "magnetic_order": "antiferromagnetic", "kind_of_order_is_decided_in_this_method": false}, "notes_on_the_results": {"notes": ["The anisotropy is not settled, since the spins' response to spin–orbit coupling comes out unstable. An unstable response may be the method's fault, or the calculated collinear order may be no minimum.", "The remaining notes are on the crystal's structure and ground state.", "The magnetic order is undecided, since the lowest states are too close to rank with confidence.", "The gap depends on the order: in r²SCAN+U and on the same k-points, another state, with a net moment of 5.0 μB per formula unit, has a gap that is 0.17 eV narrower."]}, "run_times": {"this_calculation": ["r²SCAN single point with force-theorem magnetic anisotropy, stopped by an error, 3 runs (22 atoms, 54 k-points, spin-polarised): 44 to 68 s each on 16 vCPUs (AMD EPYC), summing to 2.9 min."]}}